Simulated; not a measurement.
{"formula": "SrMn(BO3)2", "space_group": "R-3", "property": "lattice thermal conductivity", "of": {"temperature_K": 600}, "method": {"name": "the phonons' Boltzmann equation with three-phonon, four-phonon and isotope scattering but none by spins, and wave-like tunnelling between branches, on forces from r²SCAN+U", "program": "The DFT code, phono3py 4.13 and FourPhonon 1.3, with our own scripts for the force constants", "known_error": "In our test of r²SCAN near 300 K on 44 crystals that are bonded in three dimensions, it lay typically 13% above single crystals' measured values and 50% above polycrystals', and one in ten was off by a factor of 2. None of those was a metal or a magnet, or held hydrogen."}, "notes": ["The crystal is taken as perfectly ordered, and any mixing of its elements on one kind of site, as in a solid solution, would usually lower the conductivity, and greatly if their masses differ widely.", "The conductivity is a mean over directions, for the perfect lattice as it is at 0 K, whether or not that survives to this temperature.", "The force constants were fitted to the forces in 70 randomly displaced supercells, with Born charges found by perturbation theory with PBEsol+U, on the crystal as relaxed in that, with a U of 3.9 eV on Mn.", "The forces are those of the antiferromagnetic state that was calculated, at 0 K. Heat that the spins carry is left out, and so is their scattering of phonons. That scattering would lower the lattice's part, above all where the spins are disordered. In our test at 300 K, MnF₂, MnO and MnTe, and NiO and Fe₂O₃ with a U, came out at 0.7 to 1.4 times their measured conductivities, but Cr₂O₃ at 3.4 times.", "The strongest bonds set the cubic forces' share, which says little of a loosely held atom.", "The carriers' medians are weighted by the heat that each mode carries, and that of the free path needn't be the product of the other two. These medians follow whichever modes still carry the heat, so more scattering can raise them.", "Branches are counted from the lowest at each wavevector.", "The phonons' mesh has 1,089 wavevectors, and a listed mode's share of the heat is that of all its equivalent wavevectors together. The modes nearest Γ also stand for the longer waves that the mesh misses, so their shares, and those of the lowest frequencies, depend on the mesh.", "Tunnelling between branches is in the conductivity, and is left out of the shares of the heat and of the medians.", "The heat capacity and the diffusivity too are the vibrations' alone.", "Wavevectors q are in the reciprocal axes of the conventional cell.", "The remaining notes are on the crystal's structure and ground state.", "In our tests on oxides, the gap in r²SCAN with a U missed measured ones by 0.5 eV on average, and was about as often too wide as too narrow.", "r²SCAN+U can choose the wrong magnetic order, or give one to a crystal that really has none."], "caution": "The crystal's structure or ground state is in some doubt; see the notes after the results.", "values": {"conductivity_W_per_m_K": 4.6, "conductivity_by_axis_W_per_m_K": {"a": 5.5, "b": 5.5, "c": 2.8}, "isotopically_pure_conductivity_W_per_m_K": 4.6, "conductivity_in_100_nm_grains_W_per_m_K": 3.6, "conductivity_by_axis_within_one_100_nm_grain_W_per_m_K": {"a": 4.4, "b": 4.4, "c": 2.0}, "frequency_below_which_heat_is_carried_in_100_nm_grains_cm-1": {"50%": 93, "90%": 377}, "percent_of_heat_by_the_lowest_three_branches_in_100_nm_grains": 60, "lattice_thermal_diffusivity_mm2_per_s": 1.4, "isochoric_heat_capacity_MJ_per_m3_K": 3.23, "heat_carriers": {"median_free_path_nm": 17, "median_speed_km_per_s": 3.7, "median_lifetime_ps": 4.6, "percent_of_heat_capacity_that_carries_half_the_heat": 0.79}, "frequency_below_which_heat_is_carried_cm-1": {"50%": 74, "90%": 324}, "percent_of_heat_by_frequency_cm-1": {"0 to 50": 24, "50 to 100": 39, "100 to 150": 11, "150 to 200": 9, "200 to 250": 3, "250 to 300": 3, "300 to 350": 3, "350 to 400": 1, "400 to 450": 3, "over 450": 4}, "percent_of_heat_by_branch": {"1": 22, "2": 25, "3": 22, "4": 4, "5": 6, "6": 4, "7 to 30": 17}, "modes_that_carry_the_most_heat": [{"branch": 3, "at": "q = (1/11, 0, 0)", "equivalent_wavevectors": 6, "frequency_cm-1": 62, "speed_km_per_s": 8.1, "lifetime_ps": 11, "percent_of_heat": 6.6}, {"branch": 2, "at": "q = (1/11, 0, 0)", "equivalent_wavevectors": 6, "frequency_cm-1": 38, "speed_km_per_s": 5.3, "lifetime_ps": 14, "percent_of_heat": 3.5}, {"branch": 3, "at": "q = (0, 0, 1/3)", "equivalent_wavevectors": 2, "frequency_cm-1": 39, "speed_km_per_s": 5.6, "lifetime_ps": 34, "percent_of_heat": 3.4}, {"branch": 1, "at": "q = (1/11, 0, 1/3)", "equivalent_wavevectors": 6, "frequency_cm-1": 34, "speed_km_per_s": 3.8, "lifetime_ps": 26, "percent_of_heat": 2.9}, {"branch": 3, "at": "q = (0, 1/11, 1/3)", "equivalent_wavevectors": 6, "frequency_cm-1": 66, "speed_km_per_s": 7.3, "lifetime_ps": 6.9, "percent_of_heat": 2.9}, {"branch": 2, "at": "q = (0, 1/11, 1/3)", "equivalent_wavevectors": 6, "frequency_cm-1": 47, "speed_km_per_s": 5.7, "lifetime_ps": 11, "percent_of_heat": 2.9}, {"branch": 2, "at": "q = (1/11, 0, 1/3)", "equivalent_wavevectors": 6, "frequency_cm-1": 35, "speed_km_per_s": 4.5, "lifetime_ps": 18, "percent_of_heat": 2.9}, {"branch": 3, "at": "q = (1/11, 0, 1/3)", "equivalent_wavevectors": 6, "frequency_cm-1": 74, "speed_km_per_s": 7.5, "lifetime_ps": 5.5, "percent_of_heat": 2.5}], "heat_capacity_weighted_anharmonic_linewidth_percent_of_frequency": 2.6, "cubic_forces_at_classical_thermal_displacements_percent_of_harmonic": 19, "four_phonon_percent_of_heat_carrying_phonons_scattering": 12, "tunnelling_percent_of_conductivity": 10}, "structure": {"cell": {"a": 4.793, "c": 16.392}, "sites": [["Sr", "3a", 0, 0, 0], ["Mn", "3b", 0, 0, 0.5], ["B", "6c", 0, 0, 0.229], ["O", "18f", 0.0221, 0.4146, 0.901]], "relaxed_in": "r²SCAN+U (U = 1.7 eV on Mn)", "starting_structure": "a calculated one from the Open Quantum Materials Database"}, "ground_state": {"method": "r²SCAN+U", "program": "dft", "energy_above_hull_meV_per_atom": 18, "magnetic_order": "antiferromagnetic", "kind_of_order_is_decided_in_this_method": false}, "notes_on_the_results": {"notes": ["The conductivity would be 13% higher without four-phonon scattering, and 1% lower in the relaxation-time approximation.", "Our own correction for the longest sound waves, which phono3py's mesh samples poorly, gives 12% of the conductivity.", "The grains' walls are taken to scatter every phonon. The conductivity in grains includes 0.44 W/(m K) of tunnelling, which was calculated again with the walls' scattering added to the modes' widths. The values by axis within one grain include tunnelling.", "Tunnelling isn't calculated again for the mean values without four-phonon scattering and with one isotope of each element, but is held at 0.44 W/(m K).", "By the fitted force constants, the lowest optical mode at Γ is 129 cm⁻¹, moving the atoms mostly perpendicular to c, with 61% of its kinetic energy on Sr and 26% on O; and the lowest mode of the waves that double the cell, at q = (0, 1/2, 1), is 82 cm⁻¹, moving the atoms mostly perpendicular to c, with 73% of its kinetic energy on Sr and 15% on O. A mode can be low because its atoms are heavy, so these shares needn't show which atom is held most loosely.", "A separate calculation of its harmonic spectrum, by frozen waves, found no imaginary mode at its own wavevectors.", "The remaining notes are on the crystal's structure and ground state.", "The magnetic order is undecided, since the lowest states are too close to rank with confidence.", "The gap depends on the order: in r²SCAN+U and on the same k-points, another state, with a net moment of 3.0 μB per formula unit, has a gap that is 0.13 eV narrower."]}, "run_times": {"this_property": ["Drawing of randomly displaced supercells: 2 s on 4 vCPUs (AMD EPYC).", "r²SCAN+U single point, 70 runs (spin-polarised): from 9 s (60 atoms, 6 k-points) to 46 s (100 atoms, 8 k-points) on 16 vCPUs, summing to 26 min.", "r²SCAN+U single point, 4 runs (60 atoms, 3 k-points, spin-polarised): 20 to 23 s each on 4 vCPUs (AMD EPYC), summing to 87 s.", "PBEsol+U single point (20 atoms, 49 k-points, spin-polarised): 8 s on 4 vCPUs (AMD EPYC).", "PBEsol+U single point (20 atoms, 242 k-points, spin-polarised): 8 s on 16 vCPUs (AMD EPYC).", "PBEsol+U relaxation (20 atoms, 49 k-points, spin-polarised, 6 steps): 9 s on 16 vCPUs (AMD EPYC).", "PBEsol+U single point with band energies, 3 runs (20 atoms, 242 k-points, spin-polarised): from 10 s (bands at 15 k-points) to 15 s (bands at 70 k-points) on 16 vCPUs (AMD EPYC), summing to 37 s.", "PBEsol+U DFPT permittivity and Born charges with their ground state (20 atoms, 98 k-points, further k-points of its own for the field's response, spin-polarised): 42 s on 16 vCPUs (Intel Xeon).", "phono3py and FourPhonon, phonon Boltzmann transport with three-phonon scattering and randomly sampled four-phonon processes, after a fit of force constants to given forces (10 atoms, 1,089 three-phonon q-points): 4.9 min on 16 vCPUs (AMD EPYC).", "Together these used 8.7 vCPU-hours."]}}